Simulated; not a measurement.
{"formula": "LaSc3Al4", "space_group": "Pmma", "property": "orbital make-up of the electronic states", "method": {"name": "r²SCAN, with Löwdin's projections of the states", "program": "our DFT code", "known_error": "In our tests on 61 crystals, our DFT code and VASP agreed within 0.05 eV on a centre and 1 point on a share nine times in ten, but another choice of orbitals often changes a share by 10 to 60% of itself, and typically moves a centre by 0.1 eV, or by 0.3 for an early metal's d and 0.7 for a metal's p."}, "notes": ["Our DFT code projects the states on free atoms' orbitals, made orthogonal by Löwdin's method, and our own script averages over energy, so counts and shares are approximate.", "A shell's centre is the mean energy of the middle 80% of its filled states, over all its element's atoms, and its marks are the means around their 10% and 90% points. Its count includes its share of the bonds, so a formally empty shell has one too.", "Energies are from the Fermi level, and states are counted down to −12 eV, or −17 for La 5d, Sc 3d and Al 3p. A shell may have gaps between its marks, so its centre is a mean and needn't be a level. Weight in a distant band can pull a mark far out, and the centre too.", "Densities of states are of both spins, and are converged to about 5%, except beside narrow peaks and in dips. Those at the Fermi level are averaged over about 0.1 eV, so beside a steep edge they take in its tail.", "The rest of the states lies in shells that aren't named, such as most elements' outer s, or in no orbital, as between the atoms. Most metals' empty p shells aren't projected on, so their neighbours' counts and shares take in part of that weight.", "The d shells of La and Sc are wide enough to take in part of the neighbours' states, so their weight in the filled states and at the Fermi level can be too high.", "The f shell of La is empty in the free atom, so its count is mixed in from other states, and its weight in the filled states and at the Fermi level depends much on the projection."], "values": {"filled_shells": {"La 5d": {"electrons_per_atom": 2.7, "centre_eV": -1.97, "lower_mark_eV": -4.9, "upper_mark_eV": -0.3}, "La 4f": {"electrons_per_atom": 0.1, "centre_eV": -1.22, "lower_mark_eV": -3.2, "upper_mark_eV": -0.2}, "Sc 3d": {"electrons_per_atom": 1.9, "centre_eV": -1.59, "lower_mark_eV": -4.6, "upper_mark_eV": -0.3}, "Al 3p": {"electrons_per_atom": 2.3, "centre_eV": -2.39, "lower_mark_eV": -5.9, "upper_mark_eV": -0.7}}, "states_at_the_fermi_level_per_eV_per_atom": 0.58, "mean_states_per_eV_per_atom_in_ranges_from_the_fermi_level": {"−1.5 to 0 eV": 0.63, "−0.3 to 0 eV": 0.46, "0 to 0.3 eV": 0.74, "0 to 1.5 eV": 0.91}, "shares_at_the_fermi_level_percent": {"Sc 3d": 52, "La 5d": 19, "Al 3p": 16, "La 4f": 2, "the rest": 10}, "states_at_the_fermi_level_per_eV_per_atom_of_its_element": {"La 5d": 0.89, "La 4f": 0.086, "Sc 3d": 0.8, "Al 3p": 0.19}}, "structure": {"cell": {"a": 9.884, "b": 6.617, "c": 5.234}, "sites": [["La", "2a", 0, 0, 0], ["Sc", "2b", 0, 0.5, 0], ["Sc", "2e", 0.25, 0, 0.4095], ["Sc", "2f", 0.25, 0.5, 0.3628], ["Al", "4h", 0, 0.2828, 0.5], ["Al", "4k", 0.25, 0.2832, 0.8566]], "relaxed_in": "r²SCAN", "starting_structure": "a calculated one from the Alexandria database"}, "ground_state": {"method": "r²SCAN", "program": "our DFT code", "energy_above_hull_meV_per_atom": 72, "magnetic_order": "none"}, "notes_on_the_results": {"notes": ["Within 1.5 eV of the Fermi level the density of states, per eV and atom and averaged over about 0.1 eV, is highest (1.18) at the upper end of that range. Within 1.5 eV of the Fermi level it is lowest (0.42) at −0.25 eV."]}, "run_times": {"this_property": ["Our DFT code, r²SCAN single point with density of states (16 atoms, 168 k-points, 910-point k-mesh for the density of states): 42 s on 16 vCPUs (AMD EPYC)."]}}